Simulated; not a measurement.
{"formula": "BaFe2(SeO3)4", "space_group": "P2/c", "property": "band gap", "method": {"name": "HSE06, without phonons or spin–orbit coupling", "program": "dft", "known_error": "In our tests on 44 magnetic insulators of 3d metals, HSE06 missed the measured gap, mostly an edge of absorption, by 0.7 eV on average, and was usually too wide."}, "notes": ["Whether the gap is direct is judged in the zone of the magnetic cell, which is twice as large as the crystal's primitive cell and folds its bands.", "Excitations within a partly filled d shell can absorb light far below this gap.", "The remaining notes are on the crystal's structure and ground state.", "r²SCAN+U can choose the wrong magnetic order, or give one to a crystal that really has none."], "values": {"band_gap_eV": 3.51, "gap_type": "indirect, but nearly direct", "least_direct_gap_eV": 3.53, "sizes_of_the_largest_moments_within_atomic_spheres_μB": {"Fe": 4.07}}, "structure": {"cell": {"a": 10.147, "b": 5.262, "c": 13.892, "beta": 130.37}, "sites": [["Ba", "2e", 0, 0.4333, 0.25], ["Fe", "2a", 0, 0, 0], ["Fe", "2b", 0.5, 0.5, 0], ["Se", "4g", 0.2529, 0.4946, 0.095], ["Se", "4g", 0.342, 0.0075, 0.8179], ["O", "4g", 0.0907, 0.3124, 0.9689], ["O", "4g", 0.1382, 0.0784, 0.1852], ["O", "4g", 0.1857, 0.2112, 0.5281], ["O", "4g", 0.2962, 0.2881, 0.852], ["O", "4g", 0.3501, 0.1938, 0.4178], ["O", "4g", 0.4214, 0.4481, 0.099]], "relaxed_in": "r²SCAN+U (U = 2.5 eV on Fe)", "starting_structure": "a measured one from the Crystallography Open Database"}, "ground_state": {"method": "r²SCAN+U", "program": "dft", "energy_above_hull_meV_per_atom": 0, "band_gap_eV": 2.57, "magnetic_order": "antiferromagnetic"}, "run_times": {"this_property": ["HSE06 single point with band energies (76 atoms, 9 k-points, bands at 3 k-points, spin-polarised): 3.1 min on 32 vCPUs (AMD EPYC)."]}}